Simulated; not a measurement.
{"material": "NiIn", "family": "compounds of solder joints and wire bonds", "design": {"compound": "NiIn", "pad": "Ni", "solder": "In"}, "formula": "NiIn", "started_from": "a structure of the plain compound from a list of calculated crystals, which a learned potential may have relaxed", "space_group_of_that_start": "P6/mmm", "method": "r²SCAN, at 0 K, with the cell and atoms relaxed and without spin–orbit coupling", "check_against_measurements": {"summary": "For plain compounds the change of volume passed its check against diffraction, where differences between two missed by 1.6 percentage points (root mean square, 106 crystals), or 2.1 for those of Fe and Co (19). Differences in the heat missed calorimetry's by 11 kJ for each mole of atoms on 44 crystals, and by 9 on 8 of Fe and Co. Young's modulus was compared with measurements on 15, one of them calculated in another structure, while Fe₃Al, tried later, gave no value. The energy above rivals is unchecked.", "properties": {"change of volume": {"bar": "met", "least_change_taken_as_resolved": "2.2 percentage points"}, "heat of reaction": {"bar": "missed, with an error in a change of 11 kJ for each mole of atoms, against a bar of 8 and 27 for predicting no change", "least_change_taken_as_resolved": "11.1 kJ/mol of atoms"}, "Young's modulus": {"bar": "missed, with an error in a ratio of a factor of 1.33, against a bar of 1.22 and 1.58 for predicting no change", "least_change_taken_as_resolved": "34%"}}}, "warnings": "The compound is in the lowest of the ordered structures that were tried, which isn't always the one that is known, and it may form only when hot or under pressure. Most measured compounds of Cu, Ni, Fe and Co give out more heat than is calculated, so a positive heat needn't mean that one doesn't form. The rivals are the elements and a list of binary compounds, calculated in the same way, with no solid solutions or ternary compounds. Phonons aren't tested.", "volume_change_on_forming_from_the_solid_elements_percent": -7.49, "heat_of_formation_kJ_per_mole_of_atoms": -21.46, "energy_above_its_rivals_kJ_per_mole_of_atoms": -3.54, "rivals_lowest_mixture_by_shares_of_the_atoms": {"Ni": 0.167, "Ni2In3": 0.833}, "largest_move_of_an_atom_on_relaxing_angstrom": 0.0, "largest_strain_of_the_cells_shape_percent": 0.0, "passes_the_test_of_stability": true, "test_of_stability": "On relaxing, no atom moves by over 0.6 Å and the cell's shape strains by at most 12%. The crystal also lies at most 5 kJ for each mole of atoms above its rivals, or, if the compound without additives already lies above its own rivals, at most 5 kJ more than that.", "volume_cubic_angstrom_per_atom": 17.016, "density_g_per_cm3": 8.466, "structure_before_relaxing": {"cell_angstrom": [[5.2704, 0.0, 0.0], [-2.6352, 4.5643, 0.0], [0.0, 0.0, 4.3749]], "symbols": ["In", "In", "In", "Ni", "Ni", "Ni"], "fractional_positions": [[0.66667, 0.33333, 0.5], [0.33333, 0.66667, 0.5], [0.0, 0.0, 0.0], [0.0, 0.5, 0.0], [0.5, 0.5, 0.0], [0.5, 0.0, 0.0]]}, "structure_after_relaxing": {"cell_angstrom": [[5.2173, 0.0, 0.0], [-2.6086, 4.5183, 0.0], [0.0, 0.0, 4.3311]], "symbols": ["In", "In", "In", "Ni", "Ni", "Ni"], "fractional_positions": [[0.66667, 0.33333, 0.5], [0.33333, 0.66667, 0.5], [-0.0, -0.0, -0.0], [-0.0, 0.5, -0.0], [0.5, 0.5, -0.0], [0.5, -0.0, -0.0]]}, "hill_moduli_GPa": {"young": 150.5, "bulk": 117.4, "shear": 58.5}, "elastic_constants_in_the_relaxed_structures_axes_GPa": [[204.8, 91.4, 59.6, 0.0, -0.0, -0.0], [91.4, 204.8, 59.6, 0.0, -0.0, 0.0], [59.6, 59.6, 226.1, 0.0, -0.0, 0.0], [0.0, 0.0, 0.0, 49.9, -0.0, 0.0], [-0.0, -0.0, -0.0, -0.0, 49.9, 0.0], [-0.0, 0.0, 0.0, 0.0, 0.0, 56.7]], "elasticity": "Voigt order xx, yy, zz, yz, xz, xy, with engineering shears, from stresses under strains of about 1% with the atoms relaxed. The moduli are Hill's means for random grains.", "run_times": ["r²SCAN relaxation of the cell, 2 runs (6 atoms): 101 to 193 s each on 4 vCPUs (Intel Xeon).", "r²SCAN relaxation in a strained cell, 3 runs (6 atoms): 46 to 107 s each on 16 vCPUs (AMD EPYC, Intel Xeon).", "r²SCAN relaxation in a strained cell, 2 runs (6 atoms): 51 to 60 s each on 4 vCPUs (Intel Xeon).", "r²SCAN bands in the DFT code (6 atoms): 11 s on 16 vCPUs (AMD EPYC)."]}